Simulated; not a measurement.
{"formula": "Ta5Au", "space_group": "Cmmm", "property": "Bader charges", "method": {"name": "r²SCAN, with Bader's analysis of the density", "program": "our DFT code", "known_error": "In our tests on over 100 crystals, our DFT code's and VASP's mean charges of an element differed by 0.01 e in the median, and by about 0.3 e at most, in perchlorates, where our DFT code's match a calculation with all the electrons."}, "notes": ["Sites are numbered by element in the order of the structure's list, and are given only where an element's atoms differ by 0.05 e or more.", "A Bader charge is not an oxidation state: in a salt it's usually smaller, and in an alloy it also counts how the atoms share the space.", "Our own script averages the atoms' charges, and gives any maximum of the density on a bond between two like atoms of a non-metal or metalloid to those atoms.", "Electrons between the atoms, as in an electride, count as an atom's unless the density has a maximum there.", "The values leave out spin–orbit coupling."], "structure": {"cell": {"a": 3.441, "b": 13.444, "c": 4.611}, "sites": [["Ta", "2a", 0, 0, 0], ["Ta", "4i", 0, 0.3339, 0], ["Ta", "4j", 0, 0.1669, 0.5], ["Au", "2c", 0.5, 0, 0.5]], "relaxed_in": "r²SCAN", "starting_structure": "a calculated one from the Alexandria database"}, "values": {"mean_charges_e": {"Ta": 0.31, "Au": -1.56}, "charges_of_unlike_sites_e": {"Ta1": 0.59, "Ta2": 0.15, "Ta3": 0.33}, "mean_basin_volumes_Å3": {"Ta": 17.0, "Au": 21.7}}, "ground_state": {"method": "r²SCAN", "program": "our DFT code", "energy_above_hull_meV_per_atom": 58, "magnetic_order": "none"}, "run_times": {"this_property": ["Our DFT code, r²SCAN single point with Bader charges (6 atoms, 864 k-points): 40 s on 4 vCPUs (AMD EPYC)."]}}